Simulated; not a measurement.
{"formula": "Ag2CdSiSe4", "space_group": "I-42m", "property": "Raman spectrum", "method": {"name": "harmonic modes at Γ, from force constants by displacements in r²SCAN+rVV10, and Born charges and Raman tensors by perturbation theory in r²SCAN, with Placzek's formula for a powder's areas at 532 nm and 300 K, off resonance", "program": "The DFT code, with our own scripts for the modes, their symmetries and their areas", "known_error": "In our tests on 40 insulators, half of 110 measured Raman lines were met within 1.4%, and nine in ten within 7%; the line of largest area was the one that is measured strongest in 8 of 10 crystals (whose spectra we took from memory), and no efficiency was set against a measured one."}, "notes": ["Strongest means of largest area. Widths aren't calculated, and a narrow line may stand taller.", "Only a few kinds of bond are examined in naming a mode's motion, so it may also stretch others.", "The remaining notes are on the crystal's structure and ground state.", "Another structure of this formula, one from our own calculations in space group I-4, lies 12 meV per atom below the crystal.", "r²SCAN+rVV10 puts Cu's and Ag's filled d levels too high, so such a compound's gap is typically 0.6 to 1.1 eV too narrow, and can close."], "caution": "Some of these results are doubtful; see the notes after them.", "structure": {"cell": {"a": 5.805, "c": 12.01}, "sites": [["Ag", "4d", 0, 0.5, 0.25], ["Cd", "2a", 0, 0, 0], ["Si", "2b", 0, 0, 0.5], ["Se", "8i", 0.2217, 0.2217, 0.3846]], "relaxed_in": "r²SCAN+rVV10", "starting_structure": "a calculated one, made by putting other elements into a structure from the Materials Project or the Crystallography Open Database and relaxing it with the learned potential PET-OMat"}, "values": {"lines_allowed_by_symmetry": 14, "strongest_line_cm-1": 220, "strongest_line_percent_of_area": 41, "strongest_line_efficiency_1e-9_per_cm_per_sr": 3400, "total_efficiency_1e-9_per_cm_per_sr": 8100, "lines": [{"frequency_cm-1": 22, "symmetry": "E", "area_percent_of_strongest": null, "kinetic_energy_and_motion": "Ag 37%, Cd 33%, Se 30%"}, {"frequency_cm-1": 37, "symmetry": "B1", "area_percent_of_strongest": null, "kinetic_energy_and_motion": "Ag 76%, Se 24%"}, {"frequency_cm-1": 59, "symmetry": "E", "area_percent_of_strongest": 14, "kinetic_energy_and_motion": "Ag 78%, Se 18%"}, {"frequency_cm-1": 69, "symmetry": "B2", "area_percent_of_strongest": 15, "kinetic_energy_and_motion": "Cd 64%, Se 22%"}, {"frequency_cm-1": 128, "symmetry": "E", "area_percent_of_strongest": 12, "kinetic_energy_and_motion": "Se 42%, Ag 30%, Cd 24%; stretches Ag–Se"}, {"frequency_cm-1": 130, "symmetry": "B2", "area_percent_of_strongest": 8, "kinetic_energy_and_motion": "Ag 60%, Se 36%; stretches Ag–Se"}, {"frequency_cm-1": 167, "symmetry": "E", "area_percent_of_strongest": 29, "kinetic_energy_and_motion": "Se 69%, Cd 18%; stretches Ag–Se and Cd–Se"}, {"frequency_cm-1": 171, "symmetry": "A1", "area_percent_of_strongest": 31, "kinetic_energy_and_motion": "Se 100%; bends SiSe₄ groups"}, {"frequency_cm-1": 174, "symmetry": "E", "area_percent_of_strongest": 23, "kinetic_energy_and_motion": "Se 78%; stretches Ag–Se"}, {"frequency_cm-1": 189, "symmetry": "B2", "area_percent_of_strongest": "<1", "kinetic_energy_and_motion": "Se 80%, Cd 19%; bends SiSe₄ groups"}, {"frequency_cm-1": 190, "symmetry": "B1", "area_percent_of_strongest": 7, "kinetic_energy_and_motion": "Se 76%, Ag 24%; bends SiSe₄ groups"}, {"frequency_cm-1": 220, "symmetry": "A1", "area_percent_of_strongest": 100, "kinetic_energy_and_motion": "Se 100%; stretches Si–Se symmetrically"}, {"frequency_cm-1": 381, "symmetry": "E", "area_percent_of_strongest": 2, "kinetic_energy_and_motion": "Si 83%, Se 16%; stretches Si–Se antisymmetrically"}, {"frequency_cm-1": 412, "symmetry": "B2", "area_percent_of_strongest": "<1", "kinetic_energy_and_motion": "Si 84%, Se 16%; stretches Si–Se antisymmetrically"}], "optical_modes_by_where_symmetry_allows_them": {"Raman": "2A1 + 2B1", "Raman and infrared": "4B2 + 6E", "neither Raman nor infrared": "A2"}, "mean_electronic_permittivity": 7.22}, "ground_state": {"method": "r²SCAN+rVV10", "program": "dft", "energy_above_hull_meV_per_atom": 30, "magnetic_order": "none"}, "notes_on_the_results": {"notes": ["Its lines under 50 cm⁻¹ aren't counted among the strongest, in the shares or in the efficiencies. They lie close to the laser's own line, and their areas go nearly as the inverse square of an unsure frequency. As calculated, and in percent of the strongest line above 50 cm⁻¹, those areas are 38 at 22 and 13 at 37 cm⁻¹.", "In the vibration at 220 cm⁻¹, with the largest move of an atom taken as 0.1 Å, the first-order changes of length include +0.10 Å for Si–Se (2.29 Å long), −0.04 Å for Ag–Se (2.62 Å long) and −0.04 Å for Cd–Se (2.67 Å long).", "With a least direct gap of only 0.85 eV in r²SCAN+rVV10, the Raman strengths are rough, and in our test a gap of 1.2 eV gave ZnO the wrong strongest line. They grow fast as a gap narrows, so any error in the gap shows in them, and a laser of 2.33 eV that is near the real gap, or above it, gives other strengths, by resonance.", "Polar modes are given at their transverse frequencies, with only the Raman area that is scattered within about 15 cm⁻¹ of those. Their longitudinal and oblique waves scatter at other frequencies, up to 427 cm⁻¹, and are left out of the lines, the total and the shares.", "In its harmonic spectrum, by frozen waves, a mode at Γ or on the zone's boundary is too soft, beside the calculation's noise, to be sure of its frequency or that it's real."]}, "run_times": {"this_property": ["r²SCAN+rVV10 finite-difference Γ-point phonons with their ground state (8 atoms, 147 k-points): 78 s on 16 vCPUs (AMD EPYC).", "r²SCAN DFPT permittivity and Born charges with their ground state (8 atoms, 147 k-points, 8×8×8 k-mesh for the density and further k-points of its own for the field's response): 89 s on 16 vCPUs (AMD EPYC).", "r²SCAN DFPT Raman tensors and χ⁽²⁾ with their ground state (8 atoms, 4×4×4 k-mesh, 9×9×9 k-mesh for the density and further k-points of its own for the field's response): 9.6 min on 16 vCPUs (AMD EPYC).", "Together these used 3.3 vCPU-hours."]}}